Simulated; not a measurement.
{"formula": "Rb4U3O8(AsO4)2", "space_group": "P2_1/m", "property": "orbital make-up of the electronic states", "method": {"name": "r²SCAN, with Löwdin's projections of the states", "program": "our DFT code", "known_error": "In our tests on 61 crystals, our DFT code and VASP agreed within 0.05 eV on a centre and 1 point on a share nine times in ten, but another choice of orbitals often changes a share by 10 to 60% of itself, and typically moves a centre by 0.1 eV, or by 0.3 for an early metal's d and 0.7 for a metal's p."}, "notes": ["Our DFT code projects the states on free atoms' orbitals, made orthogonal by Löwdin's method, and our own script averages over energy, so counts and shares are approximate.", "A shell's centre is the mean energy of the middle 80% of its filled states, over all its element's atoms, and its marks are the means around their 10% and 90% points. Its count includes its share of the bonds, so a formally empty shell has one too.", "What a shell has below the lowest energy that is counted, as in the 2s bands of N, O and F, is left out, so its count can be short.", "Energies are from the valence-band top, and states are counted down to −12 eV, or −17 for Rb 4p and As 4s. A shell may have gaps between its marks, so its centre is a mean and needn't be a level. Weight in a distant band can pull a mark far out, and the centre too.", "In reality the 5f states of U are much changed by spin–orbit coupling and by correlation, which are left out, so their figures are only a rough guide.", "The shares of the highest filled and the lowest empty state are means over any states that are degenerate with them. Those within 0.3 eV can differ, since a flatter band nearby can outweigh that state.", "The rest of the states lies in shells that aren't named, such as most elements' outer s, or in no orbital, as between the atoms. Most metals' empty p shells aren't projected on, so their neighbours' counts and shares take in part of that weight.", "The d shell of U is wide enough to take in part of the neighbours' states, so its weight in the filled states can be too high.", "These states are calculated without spin–orbit coupling, which would split Rb 4p.", "The remaining notes are on the crystal's structure and ground state.", "Where empty 5f levels set the gap, that in r²SCAN can be far narrower than a hybrid functional's, and we haven't tested it against measurement.", "With spin–orbit coupling a gap in r²SCAN is usually too narrow, so it needn't be nearer the real one than the gap without."], "caution": "The crystal's structure or ground state is in some doubt; see the notes after the results.", "structure": {"cell": {"a": 7.009, "b": 17.482, "c": 7.098, "beta": 90.86}, "sites": [["Rb", "2a", 0, 0, 0], ["Rb", "2e", 0.0524, 0.25, 0.9593], ["Rb", "4f", 0.1037, 0.1174, 0.4628], ["U", "2e", 0.579, 0.25, 0.284], ["U", "4f", 0.4232, 0.6433, 0.2173], ["As", "4f", 0.4003, 0.5541, 0.7134], ["O", "2e", 0.3196, 0.25, 0.2619], ["O", "2e", 0.5706, 0.25, 0.5994], ["O", "2e", 0.5997, 0.25, 0.9649], ["O", "2e", 0.8384, 0.25, 0.3083], ["O", "4f", 0.1635, 0.637, 0.2392], ["O", "4f", 0.1913, 0.516, 0.6591], ["O", "4f", 0.3185, 0.1438, 0.81], ["O", "4f", 0.3742, 0.6182, 0.8932], ["O", "4f", 0.4216, 0.5081, 0.2359], ["O", "4f", 0.477, 0.6196, 0.5515]], "relaxed_in": "r²SCAN", "starting_structure": "a measured one from the Crystallography Open Database"}, "values": {"filled_shells": {"Rb 4p": {"electrons_per_atom": 6.0, "centre_eV": -8.78, "lower_mark_eV": -9.2, "upper_mark_eV": -8.5}, "U 6d": {"electrons_per_atom": 1.7, "centre_eV": -3.26, "lower_mark_eV": -5.1, "upper_mark_eV": -2.1}, "U 5f": {"electrons_per_atom": 2.5, "centre_eV": -1.8, "lower_mark_eV": -3.0, "upper_mark_eV": -0.5}, "As 4s": {"electrons_per_atom": 0.5, "centre_eV": -7.94, "lower_mark_eV": -8.7, "upper_mark_eV": -6.9}, "As 4p": {"electrons_per_atom": 1.2, "centre_eV": -4.43, "lower_mark_eV": -5.1, "upper_mark_eV": -2.2}, "O 2p": {"electrons_per_atom": 4.7, "centre_eV": -2.18, "lower_mark_eV": -4.5, "upper_mark_eV": -0.5}}, "shares_within_0.3_eV_of_the_valence_band_top_percent": {"O 2p": 80, "U 5f": 13, "the rest": 7}, "shares_within_0.3_eV_of_the_conduction_band_bottom_percent": {"U 5f": 97, "O 2p": 2, "the rest": 1}, "shares_of_the_highest_filled_state_percent": {"O 2p": 67, "U 5f": 24, "the rest": 9}, "shares_of_the_lowest_empty_state_percent": {"U 5f": 99, "O 2p": 1}}, "ground_state": {"method": "r²SCAN", "program": "our DFT code", "energy_above_hull_meV_per_atom": 0, "magnetic_order": "none"}, "notes_on_the_results": {"notes": ["The highest energy at which Rb 4p holds most of the states is −8.49 eV, and the next band begins 0.35 eV above that.", "The remaining notes are on the crystal's structure and ground state.", "The ground state's band edges weren't searched for again with spin–orbit coupling, so its gap with that may be too wide."]}, "run_times": {"this_property": ["Our DFT code, r²SCAN single point with density of states (50 atoms, 48 k-points, 256-point k-mesh for the density of states): 6.1 min on 16 vCPUs (AMD EPYC)."]}}